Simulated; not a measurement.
{"formula": "Y3Fe2B2N3", "space_group": "I4/mmm", "property": "magnetic moments under pressure", "method": {"name": "r²SCAN, from cells of slightly less and more volume with the shape and atoms relaxed, at 0 K", "program": "dft", "known_error": "In our tests of r²SCAN on three strongly magnetic metals, the net moment's fall with pressure was within 12% of the measured one in two of them, but three times too small in YFe₂, and in 29 crystals whose d ln m/d ln V was 1 or more, another meta-GGA found no magnetic order in half, and typically differed by a factor of two in the rest."}, "notes": ["The remaining notes are on the crystal's structure and ground state.", "r²SCAN can give a metal moments that are too large, or that the real one lacks, and can choose the wrong order."], "caution": "The crystal's structure or ground state is in some doubt; see the notes after the results.", "structure": {"cell": {"a": 3.441, "c": 20.58}, "sites": [["Y", "2a", 0, 0, 0], ["Y", "4e", 0, 0, 0.3779], ["Fe", "4d", 0, 0.5, 0.25], ["B", "4e", 0, 0, 0.1852], ["N", "2b", 0, 0, 0.5], ["N", "4e", 0, 0, 0.114]], "relaxed_in": "r²SCAN", "starting_structure": "a calculated one from the Alexandria database"}, "values": {"log_moment_slope_with_log_volume": 2.21, "hydrostatic_bulk_modulus_GPa": 161}, "ground_state": {"method": "r²SCAN", "program": "dft", "energy_above_hull_meV_per_atom": 29, "magnetic_order": "ferromagnetic", "kind_of_order_is_decided_in_this_method": false}, "notes_on_the_results": {"notes": ["With 2% less and more volume (steps of 0.02 in ln V), and the shape and atoms relaxed, in the same magnetic order, the pressure changes by +3.42 and −3.00 GPa, which is a bulk modulus of 161 GPa. Each 1% of volume changes a by 0.32% and c by 0.36%.", "The integral of the spin density's size, which is 0.47 μB per atom, changes by −4.12% when squeezed and by +4.72% when stretched, so d ln m/d ln V is 2.21. The net moment changes by −0.217 and +0.285 μB per formula unit.", "The remaining notes are on the crystal's structure and ground state.", "The magnetic order is undecided, since the lowest states are too close to rank with confidence."]}, "run_times": {"this_property": ["r²SCAN relaxation in a fixed cell, 7 runs (10 atoms, 800 k-points, spin-polarised): from 18 s to 36 s (both of those: 4 steps) on 16 vCPUs (AMD EPYC), summing to 2.9 min."]}}